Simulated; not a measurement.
{"formula": "KNaFe2Cl8", "space_group": "C2/m", "property": "band gap", "method": {"name": "HSE06, without phonons or spin–orbit coupling", "program": "dft", "known_error": "In our tests on 44 magnetic insulators of 3d metals, HSE06 missed the measured gap, mostly an edge of absorption, by 0.7 eV on average, and was usually too wide."}, "notes": ["Whether the gap is direct is judged in the zone of the magnetic cell, which is twice as large as the crystal's primitive cell and folds its bands.", "Excitations within a partly filled d shell can absorb light far below this gap.", "The remaining notes are on the crystal's structure and ground state.", "r²SCAN+U+rVV10 can choose the wrong magnetic order, or give one to a crystal that really has none."], "values": {"band_gap_eV": 3.67, "gap_type": "indirect", "least_direct_gap_eV": 3.71, "sizes_of_the_largest_moments_within_atomic_spheres_μB": {"Fe": 3.94, "Cl": 0.15}}, "structure": {"cell": {"a": 10.184, "b": 7.331, "c": 9.183, "beta": 96.62}, "sites": [["K", "2a", 0, 0, 0], ["Na", "2c", 0, 0, 0.5], ["Fe", "4i", 0.4003, 0, 0.7275], ["Cl", "4i", 0.2692, 0, 0.5205], ["Cl", "4i", 0.3068, 0, 0.9319], ["Cl", "8j", -0.027, 0.2523, 0.271]], "relaxed_in": "r²SCAN+U+rVV10 (U = 2.5 eV on Fe)", "starting_structure": "a calculated one from the Alexandria database"}, "ground_state": {"method": "r²SCAN+U+rVV10", "program": "dft", "energy_above_hull_meV_per_atom": 25, "band_gap_eV": 2.77, "magnetic_order": "antiferromagnetic"}, "run_times": {"this_property": ["HSE06 single point with band energies (24 atoms, 12 k-points, bands at 5 k-points, spin-polarised): 57 s on 32 vCPUs (Intel Xeon)."]}}